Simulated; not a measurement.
{"formula": "K3Er2ScSe6", "space_group": "C2/m", "property": "effective masses", "method": {"name": "r²SCAN+rVV10 without spin–orbit coupling or phonons, as the bare bands' conductivity masses, averaged over each edge's carriers at 300 K", "program": "Our DFT code and BoltzTraP2 26.3.1", "known_error": "We have no test with 4f electrons in the core, and in our tests against HSE06 with spin–orbit coupling, r²SCAN's mean masses were 8% off for the electrons of 12 semiconductors and 13% off for the holes of nine, which were mostly too light."}, "notes": ["A carrier's mass is the harmonic mean over directions.", "The distance to the next band is the least at one k-point, among the states within 0.1 eV of the edge.", "Real 4f levels, which are left out, can lie within the gap, and then take the place of a band edge.", "Coordinates of k are in the reciprocal axes of the conventional cell.", "The remaining notes are on the crystal's structure and ground state.", "Er is calculated as trivalent, with its 4f electrons held in the core, so their moment and levels are left out. Its PAW file is pslibrary's, regenerated with an added f projector that was set by agreement with VASP.", "The gap in r²SCAN+rVV10 is usually too narrow, but the 4f levels that are left out, above all Pr's and Tb's, can really lie inside a wide gap, and make the real one narrower still."], "values": {"electron_mass_mₑ": 0.63, "electron_masses_by_direction_mₑ": {"along b": 0.53, "at 3° from a": 0.55, "at 3° from the normal to the ab plane": 0.93}, "electron_density_of_states_mass_mₑ": 1.5, "effective_density_of_conduction_states_at_300_K_per_cm3": 4.8e+19, "conduction_bottom_at": "zone-boundary point k = (0, 1, 0)", "distance_to_the_next_conduction_band_eV": 0.26, "hole_mass_mₑ": 0.66, "hole_masses_by_direction_mₑ": {"along a": 0.47, "along b": 0.47, "normal to the ab plane": 3.2}, "hole_density_of_states_mass_mₑ": 1.3, "effective_density_of_valence_states_at_300_K_per_cm3": 3.7e+19, "valence_top_at": "Γ", "distance_to_the_next_valence_band_eV": 0.0}, "structure": {"cell": {"a": 7.066, "b": 12.238, "c": 7.897, "beta": 107.37}, "sites": [["K", "2a", 0, 0, 0], ["K", "4g", 0, 0.3312, 0], ["Er", "4h", 0, 0.1664, 0.5], ["Sc", "2d", 0, 0.5, 0.5], ["Se", "4i", 0.2436, 0, 0.7034], ["Se", "8j", 0.2297, 0.3378, 0.7027]], "relaxed_in": "r²SCAN+rVV10", "starting_structure": "a calculated one from the Alexandria database"}, "ground_state": {"method": "r²SCAN+rVV10", "program": "our DFT code", "energy_above_hull_meV_per_atom": 4, "magnetic_order_without_4f_moments": "none"}, "notes_on_the_results": {"notes": ["Two bands meet at the valence top, to within 5 meV."]}, "run_times": {"this_property": ["Our DFT code, r²SCAN+rVV10 single point with band energies, 6 runs (12 atoms, 30 k-points): from 7 s (bands at 114 k-points) to 38 s (bands at 320 k-points) on 16 vCPUs, summing to 2.0 min.", "BoltzTraP2, band interpolation and Boltzmann transport (12 atoms, 6 bands, 694 irreducible k-points): 26 s on 4 vCPUs (Intel Xeon).", "Together these used 34 vCPU-minutes."]}}